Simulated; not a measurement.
{"formula": "BiSF", "space_group": "Pnma", "property": "Seebeck coefficient against doping and temperature", "of": {"carriers": "holes"}, "method": {"name": "Boltzmann equation at a constant relaxation time, on r²SCAN's bands with spin–orbit coupling and without rVV10", "program": "The DFT code and BoltzTraP2 26.3.1", "known_error": "In our only tests with gaps over 1 eV in r²SCAN, on three oxides and TiCoSb, whose gaps reach 2.2 eV, it fell short of all 14 measured coefficients, typically by a third. Our checks add no k-points between the lines that a note describes, so a value can occasionally be off by several times what they show, above all where many bands cross near an edge, as in a supercell."}, "notes": ["Each mass is that of one parabolic band with as many holes and the same conductivity or Seebeck coefficient.", "The values without an axis are for grains of all orientations side by side.", "While one sign of carrier conducts, the coefficient depends on how the relaxation time changes with energy, and not on its length. The second set of values has scattering in proportion to the density of states, which in doped crystals missed measurements by more, nearly always falling short, and sometimes had the wrong sign.", "Doping only moves the Fermi level in the static crystal's bands, which is crude at 10²¹ per cm³. Phonon drag and polarons are left out, and whether the crystal can be so doped or so heated isn't calculated.", "The remaining notes are on the crystal's structure and ground state.", "Without spin–orbit coupling, the gap in r²SCAN+rVV10 of a compound of Pb, Bi or Po can be far wider than the real one, as it is in PbTe and Bi₂Te₃.", "With spin–orbit coupling a gap in r²SCAN+rVV10 is usually too narrow, so it needn't be nearer the real one than the gap without."], "caution": "Some of these results are doubtful; see the notes after them.", "values": {"net_doping_per_cm3": [1e+18, 1e+19, 1e+20, 1e+21], "seebeck_coefficient_microvolt_per_K": {"300 K": [680, 482, 289, 122], "600 K": [770, 571, 374, 183], "900 K": [809, 611, 413, 217]}, "seebeck_coefficient_with_scattering_by_density_of_states_microvolt_per_K": {"300 K": [589, 392, 203, 66], "600 K": [715, 517, 321, 150], "900 K": [778, 581, 384, 198]}, "seebeck_coefficient_by_axis_microvolt_per_K": {"a": {"300 K": [670, 472, 280, 116], "600 K": [763, 564, 367, 177], "900 K": [806, 608, 410, 215]}, "b": {"300 K": [679, 481, 288, 122], "600 K": [772, 573, 376, 186], "900 K": [814, 616, 418, 223]}, "c": {"300 K": [691, 494, 300, 129], "600 K": [774, 576, 378, 185], "900 K": [808, 609, 411, 213]}}, "conductivity_over_relaxation_time_1e18_per_ohm_m_s": {"300 K": [0.028, 0.28, 2.7, 22], "600 K": [0.019, 0.19, 1.9, 17], "900 K": [0.016, 0.16, 1.6, 14]}, "conductivity_over_relaxation_time_by_axis_1e18_per_ohm_m_s": {"a": {"300 K": [0.03, 0.3, 2.9, 22], "600 K": [0.019, 0.19, 1.9, 17], "900 K": [0.015, 0.15, 1.5, 14]}, "b": {"300 K": [0.027, 0.27, 2.6, 21], "600 K": [0.019, 0.19, 1.9, 17], "900 K": [0.015, 0.15, 1.5, 14]}, "c": {"300 K": [0.027, 0.27, 2.6, 23], "600 K": [0.02, 0.2, 2.0, 18], "900 K": [0.016, 0.16, 1.6, 15]}}, "undoped_seebeck_coefficient_microvolt_per_K": {"900 K": -278}, "undoped_seebeck_coefficient_with_scattering_by_density_of_states_microvolt_per_K": {"900 K": -803}, "undoped_seebeck_coefficient_by_axis_microvolt_per_K": {"a": {"900 K": -124}, "b": {"900 K": -584}, "c": {"900 K": 321}}, "undoped_conductivity_over_relaxation_time_1e18_per_ohm_m_s": {"900 K": 0.00037}, "undoped_conductivity_over_relaxation_time_by_axis_1e18_per_ohm_m_s": {"a": {"900 K": 0.00031}, "b": {"900 K": 0.00059}, "c": {"900 K": 0.00022}}, "undoped_carriers_of_each_sign_per_cm3": {"900 K": 8500000000000000.0}, "fermi_level_below_the_valence_band_top_eV": {"300 K": [-0.14, -0.08, -0.01, 0.07], "600 K": [-0.34, -0.23, -0.1, 0.03], "900 K": [-0.57, -0.39, -0.21, -0.02]}, "conductivity_mass_in_electron_masses": {"300 K": [1.0, 1.0, 1.0, 1.3], "600 K": [1.5, 1.5, 1.5, 1.6], "900 K": [1.8, 1.8, 1.8, 2.0]}, "seebeck_mass_in_electron_masses": {"300 K": [4.2, 4.2, 4.3, 4.6], "600 K": [4.2, 4.2, 4.2, 4.1], "900 K": [3.8, 3.8, 3.8, 3.7]}, "highest_power_factor_over_relaxation_time_1e10_W_per_m_K2_s": {"300 K": 35, "600 K": 57, "900 K": 68}, "doping_at_that_power_factor_per_cm3": {"300 K": 6e+20, "600 K": 1e+21, "900 K": 1e+21}, "seebeck_coefficient_at_that_power_factor_microvolt_per_K": {"300 K": 155, "600 K": 183, "900 K": 217}, "gap_of_these_bands_eV": 1.76}, "structure": {"cell": {"a": 6.697, "b": 3.915, "c": 8.539}, "sites": [["Bi", "4c", 0.244, 0.25, 0.0888], ["S", "4c", 0.0314, 0.25, 0.8259], ["F", "4c", 0.1333, 0.25, 0.4541]], "relaxed_in": "r²SCAN+rVV10", "starting_structure": "a calculated one from the Alexandria database"}, "ground_state": {"method": "r²SCAN+rVV10", "program": "dft", "energy_above_hull_meV_per_atom": 3, "magnetic_order": "none"}, "notes_on_the_results": {"notes": ["The bands have a gap of 1.76 eV, against a gap of 2.26 eV without spin–orbit coupling.", "Within 0.3 eV of their top, the valence bands have maxima at a point near k = (0.35, 0.24, 0) (4 valleys), at a point near k = (0.27, 0, 0.4) (2 valleys, 0.04 eV lower), at a point near k = (0.23, 0, 0.5) (2 valleys, 0.06 eV lower) and at Γ (one valley, 0.09 eV lower). Here k is in the reciprocal axes of the conventional cell. Valleys with a barrier of under 15 meV between them count as one. Where two bands cross, the interpolation can make the crossing look like a valley.", "The sums count the calculated bands' states within 1.2 eV of the band edges, with BoltzTraP2's limit on the Fermi function's argument (fd._FD_XMAX) set to 60. For the second set, our script finds the mean squared velocity at each energy in bins of 0.005 meV, on up to eight randomly shifted k-meshes.", "BoltzTraP2 interpolated the bands from 1,079 k-points that symmetry leaves distinct, and misses further points near the edges by about 1 meV. The crystal's lattice planes lie up to 8.5 Å apart, so each k-point near a band edge was put on a line of 12 across the zone, at right angles to those planes. As a check, the sums were repeated with lines of half as many, and with a Fourier series that is smoother from one line to the next, each time with other random shifts. That changes the given tables of Seebeck coefficients and conductivities by 2% or less, with a coefficient's size taken as at least 86 μV/K and at most 500.", "The undoped values hang on the gap, and the coefficient above all on the assumption that electrons and holes have the same relaxation time. At 900 K they hold only for a perfect crystal, since a real one's defects can outnumber so few carriers. At 300 and 600 K so few carriers cross the gap that they aren't given.", "The highest power factor is sought among the dopings of 10¹⁷ to 10²¹ per cm³ that give the coefficient the carriers' own sign, and leave the Fermi level within 0.5 eV of the gap. At 600 and 900 K it is still rising at one of those limits."]}, "run_times": {"this_property": ["r²SCAN single point, 2 runs (12 atoms): 11 s (54 k-points) and 13 s (168 k-points) on 4 vCPUs (AMD EPYC).", "r²SCAN single point with band energies (12 atoms, 54 k-points, bands at 86 k-points): 9 s on 16 vCPUs (AMD EPYC).", "r²SCAN single point with band energies, 2 runs (12 atoms, 54 k-points): 7 s (bands at 10 k-points) and 16 s (bands at 44 k-points) on 4 vCPUs (AMD EPYC).", "r²SCAN+SOC single point with band energies, 4 runs (12 atoms, 54 k-points): from 8 s (bands at 21 k-points) to 80 s (bands at 257 k-points) on 16 vCPUs (Intel Xeon), summing to 2.8 min.", "r²SCAN+SOC single point with band energies, 3 runs (12 atoms, 54 k-points): from 42 s (bands at 202 k-points) to 64 s (bands at 201 k-points) on 16 vCPUs (Intel Xeon), summing to 2.5 min.", "BoltzTraP2, band interpolation and Boltzmann transport, 3 runs (12 atoms, 10 bands): from 19 s to 39 s (both of those: 1,079 irreducible k-points) on 4 vCPUs (AMD EPYC), summing to 93 s.", "BoltzTraP2, band interpolation and search for valleys (12 atoms, 10 bands, 481 irreducible k-points): 11 s on 4 vCPUs (AMD EPYC).", "Together these used 98 vCPU-minutes."]}}